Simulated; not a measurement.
{"formula": "CeSc2Br6", "space_group": "C2/m", "property": "band gap", "method": {"name": "HSE06, without phonons or spin–orbit coupling", "program": "dft", "known_error": "We have no test on such magnets, and in our tests on 44 magnetic insulators of 3d metals HSE06 missed the measured gap by 0.7 eV on average."}, "notes": ["Whether the gap is direct is judged in the zone of the magnetic cell, which is twice as large as the crystal's primitive cell and folds its bands.", "The remaining notes are on the crystal's structure and ground state.", "r²SCAN leaves the 4f electron of trivalent Ce at the Fermi level, which can make an insulator a metal. A partly filled 4f shell has several states in r²SCAN, and a calculation can end in one that is up to 0.1 eV per atom above the lowest.", "r²SCAN+rVV10 can choose the wrong magnetic order, or give one to a crystal that really has none."], "structure": {"cell": {"a": 13.868, "b": 3.809, "c": 11.053, "beta": 118.25}, "sites": [["Ce", "2a", 0, 0, 0], ["Sc", "4i", 0.3463, 0, 0.6893], ["Br", "4i", 0.0006, 0, 0.2741], ["Br", "4i", 0.3162, 0, 0.4171], ["Br", "4i", 0.3105, 0, 0.9083]], "relaxed_in": "r²SCAN+rVV10", "starting_structure": "a calculated one from the Alexandria database"}, "values": {"band_gap_eV": 0.55, "gap_type": "indirect", "least_direct_gap_eV": 0.59}, "ground_state": {"method": "r²SCAN+rVV10", "program": "dft", "energy_above_hull_meV_per_atom": 68, "band_gap_eV": 0.25, "magnetic_order": "antiferromagnetic"}, "run_times": {"this_property": ["HSE06 single point with band energies, 4 runs (18 atoms, 18 k-points, spin-polarised): from 12 min (bands at 5 k-points) to 41 min (bands at 10 k-points) on 16 vCPUs, summing to 1.7 h.", "HSE06 single point with band energies (18 atoms, 18 k-points, bands at 10 k-points, spin-polarised): 21 min on 32 vCPUs (Intel Xeon).", "PBEsol+U single point, 2 runs (18 atoms, 8 k-points, spin-polarised): 44 s to 4.9 min each on 4 vCPUs (Intel Xeon).", "PBEsol+U search for the lowest filling of the orbitals (18 atoms, 8 k-points, spin-polarised, light settings): 93 s on 4 vCPUs (Intel Xeon).", "Together these used 40 vCPU-hours."]}}